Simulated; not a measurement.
{"formula": "BaGe4O9", "space_group": "P321", "property": "point defect", "of": {"defect": "Sb on Ge's site", "site": ["Ge", "1a", 0, 0, 0]}, "method": {"name": "HSE06 supercell at one k-point, with the atoms held where r²SCAN left them after a search in PBEsol, and corrected for its size", "program": "VASP 6.6.1, with our DFT code for the band gap and the permittivities, and pydefect 0.10.1 for the correction", "known_error": "Twenty donors' levels were 0.13 eV from measured ones on average, but the eight deeper than 0.1 eV were 0.3 off and the worst 1.2."}, "notes": ["Only the nearest neighbours are listed, so longer bonds may be left out.", "The remaining notes are on the crystal's structure and ground state.", "The gap in r²SCAN is typically 20 to 30% too narrow, by our tests."], "caution": "Some of these results are doubtful; see the notes after them.", "values": {"host_band_gap_eV": 5.2, "stable_charges": null, "transition_levels": [{"charges": "+1/-1", "above_valence_band_eV": null, "below_conduction_band_eV": null}]}, "structure": {"cell": {"a": 11.649, "c": 4.755}, "sites": [["Ba", "3e", 0.332, 0, 0], ["Ge", "1a", 0, 0, 0], ["Ge", "2d", "1/3", "2/3", 0.1011], ["Ge", "3f", 0.821, 0, 0.5], ["Ge", "6g", 0.1498, 0.6625, 0.5916], ["O", "3f", 0.5179, 0, 0.5], ["O", "6g", 0.0636, 0.1519, 0.2352], ["O", "6g", 0.1115, 0.7868, 0.6916], ["O", "6g", 0.182, 0.5885, 0.8753], ["O", "6g", 0.2501, 0.5137, 0.3256]], "relaxed_in": "r²SCAN", "starting_structure": "a calculated one from the Materials Project"}, "ground_state": {"method": "r²SCAN", "program": "our DFT code", "energy_above_hull_meV_per_atom": 0, "magnetic_order": "none"}, "notes_on_the_results": {"notes": ["Charges from +1 to −1 were calculated, in a supercell of 84 atoms whose images lie 9.5 Å apart. There, at one mean-value k-point, away from Γ, VASP relaxed twelve defect structures with PBEsol, and then, with r²SCAN, the best at each charge that the defect held. A relaxation stops, often at its first step in the second functional, once it is predicted to gain under 4 meV more in the first or 8 meV in the second, and that gain is counted. One that runs out of steps may have up to 50 meV left. The size correction (after Kumagai and Oba) uses a static permittivity of 9.8 to 12.0 by axis. Of three sites it is on the one that is lowest at a charge of +1, by 0.22 and 0.37 eV in PBEsol. Its other charges were started only there, and on another site its levels may differ. Of the six sites that Ge has, only three were calculated.", "VASP then ran HSE06 on four of the defect's structures and on the perfect cell, with the atoms held. Those are the states that were stable in r²SCAN or might become so, and the hybrid hasn't tested any other charge. The valence-band top is the perfect cell's highest level, moved by r²SCAN's step from its k-point to the true top, and the gap of 5.2 eV is HSE06's by our DFT code.", "As the Fermi level rises through the gap, the defect's charge seems to go from +1 to −1. (+1/−1) isn't settled: at a charge of 0, the study in r²SCAN, with self-interaction taken out, traps its electron, and the hybrid binds it less than that study does, and by under 0.6 eV if at all, on a structure from that study. Whatever that state's energy, the charges +1 and −1 cross 4.55 eV above the valence-band top and 0.65 eV below the conduction-band bottom, so the donor level is at least that deep. The charge of −1 may not be stable at all, since the state at a charge of 0 may lie lower.", "Counting from the valence-band top, the study from r²SCAN's energies, in the same gap, has (+1/0) at 4.18 eV; (0/−1) unsettled at 4.71 eV. That study's energy at a charge of 0 isn't plain r²SCAN's, whose self-interaction tends to spread a carrier. The trapped electron's energy is taken from its orbital, as calculated in the same structure without that carrier. Not all of that study's levels are settled.", "At a charge of +1, it has 6 O at 1.98 Å, where Ge had 6 O at 1.90 Å. At a charge of −1, it has 6 O at 2.24 Å, where Ge had 6 O at 1.90 Å.", "With self-interaction taken out, the study in r²SCAN traps an electron 1.02 eV from the conduction-band bottom, at a charge of 0. Methods can differ by half an eV or more on such a carrier, even on one structure.", "These further numbers aren't settled. A state at a charge of 0 isn't counted, since a carrier is bound less than in r²SCAN with its self-interaction taken out. If it is counted, then by HSE06's own states, at +1, 0 and −1, the metastable (+1/0) lies 0.41 eV below the conduction-band bottom.", "HSE06 often makes so wide a gap too narrow, by a few tenths of an eV or, in the widest, by over 2 eV, so levels may lie further from one edge or both than is given, and one just inside the true gap may be missed.", "The remaining notes are on the crystal's structure and ground state.", "The crystal's relaxation began in space group P3 with 42 atoms in the primitive cell, and ended within 0.03 Å of the higher symmetry of space group P321."]}, "run_times": {"this_property": ["Our DFT code, r²SCAN single point (42 atoms, 20 k-points): 30 s on 4 vCPUs (AMD EPYC).", "Our DFT code, r²SCAN single point (42 atoms, 81 k-points): 27 s on 16 vCPUs (AMD EPYC).", "Our DFT code, HSE06 single point with band energies (42 atoms, 16 k-points, bands at 2 k-points): 5.9 min on 16 vCPUs (AMD EPYC).", "Our DFT code, r²SCAN single point with band energies (42 atoms, 45 k-points, bands at 4 k-points): 21 s on 16 vCPUs (AMD EPYC).", "Our DFT code, r²SCAN DFPT Γ-point phonons, permittivity and Born charges with their ground state (42 atoms, 20 k-points, further k-points of its own for the field's response): 5.1 min on 16 vCPUs (AMD EPYC).", "pydefect, finite-size charge corrections, 17 runs: 2 to 3 s each on 4 vCPUs (AMD EPYC), summing to 42 s.", "Its runs, timed or not, include those on the perfect crystal, and the semilocal search for the defect's structures."]}}